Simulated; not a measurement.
{"formula": "ScMnFeC2", "space_group": "I-4m2", "property": "optical response and colour of a metal", "method": {"name": "r²SCAN", "program": "dft", "known_error": "In our tests on 21 metals, its reflectance near 633 nm missed the measured one by 4 percentage points in the median, but by 19 to 28 in copper, TiN and AuAl₂, and in an earlier test by 38 in VN."}, "notes": ["The spectrum is that of independent particles, without local fields or spin–orbit coupling. The free electrons' damping isn't calculated, but taken as 0.1 eV. The transitions between bands are smeared by 0.1 eV, and their lifetimes, which would smooth peaks and dips, are left out.", "A reflectance is a flat surface's at normal incidence, and the colour is that of its mirror reflection in daylight. They and ε are means over polarisations. The film is free-standing and has that mean ε, and the sunlight is AM1.5G. The sphere is far smaller than the wavelength, and a value for a range is a mean over photon energy.", "These are the figures of the magnetic order that is given, and can change much with that order. The plasma energy and colour can be far off if the moments are false.", "The lowest plasmon is taken as the first energy at which ε₁ rises through zero with an ε₂ under 2, or under 5 if that zero is sharp. The strongest peak of energy loss can lie far higher. Over 8 eV ε₁ often grazes zero, so the plasmon can be many eV wide, and another zero could have counted. Its energy hasn't been tested against measurement.", "The remaining notes are on the crystal's structure and ground state.", "r²SCAN puts the magnetic metals Cr, Fe and Co too low in energy beside many of their compounds, so one that has been made can seem unstable, most of all where that element is among its competing phases.", "r²SCAN can give a metal moments that are too large, or that the real one lacks, and can choose the wrong order."], "structure": {"cell": {"a": 3.325, "c": 9.222}, "sites": [["Sc", "2a", 0, 0, 0], ["Mn", "2c", 0, 0.5, 0.25], ["Fe", "2d", 0, 0.5, 0.75], ["C", "4e", 0, 0, 0.3682]], "relaxed_in": "r²SCAN", "starting_structure": "a guess, made by putting other elements into a known structure and scaling its cell"}, "values": {"unscreened_plasma_energy_of_free_electrons_eV": 4.17, "least_unscreened_plasma_energy_over_polarisations_eV": 3.87, "polarisation_of_plasmon_and_onset": "along c", "lowest_plasmon_eV": 12.61, "interband_onset_eV": null, "reflectance_percent": {"450 nm": 48, "550 nm": 50, "633 nm": 51, "650 nm": 52}, "permittivity_at_633_nm": {"ε1": 3.6, "ε2": 18}, "interband_ε2": {"0.5 eV": 31, "0.75 eV": 39, "1 eV": 37, "1.25 eV": 26, "1.5 eV": 22, "2 eV": 18, "3 eV": 13, "5 eV": 12}, "colour_CIELAB": {"L*": 76, "a*": 0, "b*": 2, "C*": 2}, "sunlight_absorbed_by_an_opaque_piece_percent": 45, "daylight_through_a_10_nm_film_percent": 25, "width_of_hyperbolic_range_eV": 0.0, "absorption_of_a_small_sphere_in_water_um2_per_um3": {"400 to 700 nm": 16, "700 to 1350 nm": 5.3}, "mean_interband_ε2_from_800_to_2500_nm": 31}, "ground_state": {"method": "r²SCAN", "program": "dft", "energy_above_hull_meV_per_atom": 249, "magnetic_order": "ferromagnetic"}, "notes_on_the_results": {"notes": ["The free electrons' plasma energy is 4.17 eV (3.9 across c and 4.7 along c). The plasmon is given for light polarised along c, where the crystal conducts best. That polarisation's ε₁ first rises through zero at 2.69 eV, but with an ε₂ of 6.9 that is too damped to count as a plasmon. The lowest zero that is sharp, or has little loss, is the plasmon at 12.61 eV.", "Up to 8 eV, the mean ε₂ of the transitions between bands has local peaks of 43 at 0.9 eV and 13 at 5.2 eV. For light polarised along c, the ε₂ of the transitions between bands is already over 1 at 0.3 eV, the lowest energy that is looked at, so no onset is given. A clear window, in which it stays under 1 just above the plasmon, is looked for only where the plasmon lies under 5 eV.", "At 633 nm, by axis, ε is 8.0 + 20i across c and −5.2 + 13i along c. Depending on the polarisation, it reflects 49% across c and 56% along c, a contrast of 7 points.", "The absorption of a small sphere of it in water has no strong, clear peak between 0.5 and 5 eV, but rises to 37 μm² per μm³ by 5 eV. The sphere's plasmon needs ε₁ near −3.5 and a small ε₂.", "From 0.58 eV to 2.63 eV, ε₁ is negative for one polarisation and positive for another, and that is the widest of several such stretches. But to count as hyperbolic it has to be larger in size than ε₂ in both, and no such range is 0.05 eV wide. Within that stretch it comes nearest at 0.66 eV, where ε is 14 + 29i across c and −23 + 51i along c."]}, "run_times": {"this_property": ["r²SCAN single point with independent-particle optics (5 atoms, 1,728 k-points, 60 bands, k·p interpolation between the k-points, spin-polarised): 1.8 min on 4 vCPUs (AMD EPYC)."]}}